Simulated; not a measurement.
{"formula": "Na3HfV2S6", "space_group": "C2/m", "property": "electric field gradients and quadrupole couplings", "method": {"name": "r²SCAN", "program": "dft", "known_error": "In our tests on 74 crystals, none a known magnet or with a U, 83 quadrupole couplings lay typically 10% from the measured ones, but small ones can be far off, and in four salts with nearly degenerate d orbitals Fe's Mössbauer splittings were mostly 1.6 to 3 times too large."}, "notes": ["The gradients are for atoms at rest. Vzz is the tensor's principal value of largest size. A coupling is the size of eQVzz/h, for the isotope's tabulated quadrupole moment Q (Stone, IAEA, INDC(NDS)-0833, 2021). A site's number counts its element's sites in the structure's order.", "Spin–orbit coupling is left out, which can move the gradients at and beside Hf. In our tests it moved some heavy elements' by next to nothing, and Bi's in Bi₂Se₃ by over half.", "The remaining notes are on the crystal's structure and ground state.", "r²SCAN can choose the wrong magnetic order, or give one to a crystal that really has none."], "caution": "The crystal's structure or ground state is in some doubt; see the notes after the results.", "structure": {"cell": {"a": 6.354, "b": 10.772, "c": 6.92, "beta": 107.6}, "sites": [["Na", "2a", 0, 0, 0], ["Na", "4g", 0, 0.3307, 0], ["Hf", "2d", 0, 0.5, 0.5], ["V", "4h", 0, 0.1575, 0.5], ["S", "4i", 0.2371, 0, 0.7185], ["S", "8j", 0.2363, 0.3299, 0.7101]], "relaxed_in": "r²SCAN", "starting_structure": "a calculated one from the Alexandria database"}, "values": {"sites": {"Na1": {"Vzz_1e21_V_per_m2": -0.4, "asymmetry": 0.44, "Vzz_axis": "at 39° to its shortest bond (to S)", "isotope": "23Na", "quadrupole_coupling_size_MHz": 0.998, "highest_NQR_line_MHz": 0.515}, "Na2": {"Vzz_1e21_V_per_m2": -0.44, "asymmetry": 0.11, "Vzz_axis": "at 44° to its shortest bond (to S)", "isotope": "23Na", "quadrupole_coupling_size_MHz": 1.11, "highest_NQR_line_MHz": 0.558}, "Hf": {"Vzz_1e21_V_per_m2": 7.09, "asymmetry": 0.15, "isotope": "177Hf", "quadrupole_coupling_size_MHz": 577, "highest_NQR_line_MHz": 123}, "V": {"Vzz_1e21_V_per_m2": -4.68, "asymmetry": 0.55, "isotope": "51V", "quadrupole_coupling_size_MHz": 5.89, "highest_NQR_line_MHz": 1.22}, "S1": {"Vzz_1e21_V_per_m2": -2.15, "asymmetry": 0.4, "isotope": "33S", "quadrupole_coupling_size_MHz": 3.62, "highest_NQR_line_MHz": 1.85}, "S2": {"Vzz_1e21_V_per_m2": -2.08, "asymmetry": 0.79, "isotope": "33S", "quadrupole_coupling_size_MHz": 3.49, "highest_NQR_line_MHz": 1.92}}}, "ground_state": {"method": "r²SCAN", "program": "dft", "energy_above_hull_meV_per_atom": 0, "magnetic_order": "antiferromagnetic"}, "notes_on_the_results": {"notes": ["The gradients are those of the magnetic state, whose order, uneven filling of the orbitals or slight distortion can give a site a gradient or an asymmetry that the structure's symmetry forbids. Where it makes a site's atoms differ, the largest is given. Vzz runs from −2.08 to −1.90 at S2. An NQR line leaves out the hyperfine field of that order, which would split it.", "The remaining notes are on the crystal's structure and ground state.", "In its magnetic order, a distortion strains the crystal by up to 0.2% and shifts atoms by up to 0.01 Å, which is averaged out in the structure that is given.", "Without a U, the gap in r²SCAN of a compound with moments on an open d shell can be several times too narrow."]}, "run_times": {"this_property": ["r²SCAN single point with electric field gradients (24 atoms, 96 k-points, spin-polarised): 2.5 min on 16 vCPUs (Intel Xeon)."]}}